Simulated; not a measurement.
{"formula": "NaTi2(P2O7)2", "space_group": "P1", "property": "effective masses", "method": {"name": "r²SCAN+U without spin–orbit coupling or phonons, as the bare bands' conductivity masses, averaged over each edge's carriers at 300 K", "program": "The DFT code and BoltzTraP2 26.3.1"}, "notes": ["A carrier's mass is the harmonic mean over directions.", "The distance to the next band is the least at one k-point, among the states within 0.1 eV of the edge.", "A density-of-states mass is that of one band with both spins which would hold as many carriers.", "The moments are held in their order, which a real crystal may have lost at 300 K. Another order, even of nearly the same energy, can halve or double a heavy mass.", "Values are capped at 50 mₑ. A heavier mass is only rough, and the interpolation's noise can make it far too light.", "These masses can depend strongly on the U, and with the same U two codes differed by a quarter in one of our tests. Real carriers in such a crystal may hop as small polarons, which are left out.", "Coordinates of k are in the reciprocal axes of the conventional cell.", "The remaining notes are on the crystal's structure and ground state.", "r²SCAN+U can choose the wrong magnetic order, or give one to a crystal that really has none.", "A U can give moments to a compound with one d electron that really has none, as it does the metal SrVO₃, and VO₂, whose ions really pair."], "caution": "Some of these results are doubtful; see the notes after them.", "values": {"electron_mass_mₑ": 7.4, "electron_masses_by_direction_mₑ": {"along a": 2.7, "normal to the ac plane": 39, "normal to the ab plane": "over 50"}, "electron_density_of_states_mass_mₑ": 10, "effective_density_of_conduction_states_at_300_K_per_cm3": 8.5e+20, "conduction_bottom_at": "zone-boundary point k = (0, 0.5, 0)", "distance_to_the_next_conduction_band_of_its_spin_eV": 0.01, "distance_to_the_conduction_bottom_of_the_other_spin_eV": 0.0, "hole_mass_mₑ": 23, "hole_masses_by_direction_mₑ": {"at 3° from a": 9.3, "at 3° from the normal to the ac plane": 44, "at 2° from the normal to the ab plane": "over 50"}, "hole_density_of_states_mass_mₑ": 8.7, "effective_density_of_valence_states_at_300_K_per_cm3": 6.4e+20, "valence_top_at": "zone-boundary point k = (0, 0.5, 0)", "distance_to_the_next_valence_band_of_its_spin_eV": 2.57, "distance_to_the_valence_top_of_the_other_spin_eV": 2.61}, "structure": {"cell": {"a": 4.885, "b": 6.916, "c": 8.134, "alpha": 90.68, "beta": 94.17, "gamma": 105.15}, "sites": [["Na", "1a", -0.0942, 0.0102, -0.026], ["Ti", "1a", 0.0663, 0.0063, 0.4898], ["Ti", "1a", 0.5605, 0.5031, 0.9918], ["P", "1a", 0.0597, 0.3801, 0.2351], ["P", "1a", 0.0657, 0.6355, 0.7478], ["P", "1a", 0.4463, 0.7729, 0.2937], ["P", "1a", 0.6861, 0.2437, 0.6863], ["O", "1a", 0.1545, 0.8103, 0.6347], ["O", "1a", 0.2047, 0.3225, 0.0905], ["O", "1a", 0.2426, 0.9049, 0.3092], ["O", "1a", 0.2831, 0.5517, 0.3445], ["O", "1a", 0.3156, 0.5563, 0.8035], ["O", "1a", 0.4298, 0.1868, 0.562], ["O", "1a", 0.5275, 0.7634, 0.118], ["O", "1a", 0.6167, 0.2531, 0.8645], ["O", "1a", 0.6997, 0.8293, 0.4207], ["O", "1a", 0.8065, 0.4576, 0.1828], ["O", "1a", 0.849, 0.4636, 0.6338], ["O", "1a", 0.8864, 0.108, 0.6739], ["O", "1a", 0.9085, 0.6888, 0.8885], ["O", "1a", 0.9749, 0.2054, 0.349]], "relaxed_in": "r²SCAN+U (U = 1.4 eV on Ti)", "starting_structure": "a calculated one from the Materials Project"}, "ground_state": {"method": "r²SCAN+U", "program": "dft", "energy_above_hull_meV_per_atom": 0, "magnetic_order": "ferromagnetic", "kind_of_order_is_decided_in_this_method": false}, "notes_on_the_results": {"notes": ["Electrons, whose edge lies at the zone-boundary point k = (0, 0.5, 0): 2.68 mₑ along a, 39.3 normal to the ac plane and 170 normal to the ab plane, with a harmonic mean of 7.43. Their density-of-states mass, that of one band with both spins which would hold as many carriers as all their valleys do, is 10.4 mₑ. At the edge's own wavevector, the next band of its spin lies 0.19 eV higher. Among the states within 0.1 eV of the edge, that vertical distance falls to about 0.01 eV. The other spin's edge lies at about the same level.", "Holes, whose edge lies at the zone-boundary point k = (0, 0.5, 0): 9.34 mₑ at 3° from a, 44.0 at 3° from the normal to the ac plane and 480 at 2° from the normal to the ab plane, with a harmonic mean of 22.7. Their density-of-states mass, that of one band with both spins which would hold as many carriers as all their valleys do, is 8.68 mₑ. At the edge's own wavevector, the next band of its spin lies 2.62 eV lower. Among the states within 0.1 eV of the edge, that vertical distance falls to about 2.57 eV. The other spin's edge lies about 2.61 eV lower.", "The gap of these bands, 0.89 eV, is well under HSE06's, 1.81, but HSE06 can overstate the gaps of such compounds, so either may be the nearer.", "The remaining notes are on the crystal's structure and ground state.", "The crystal's relaxation moved far from the starting structure.", "The magnetic order is undecided, since the lowest states are too close to rank with confidence.", "The gap depends on the order: in r²SCAN+U and on the same k-points, another state, with opposed spins and no net moment, has a gap that is 0.06 eV wider."], "on_the_method": {"known_error": "We have no test on magnets or on bands as narrow as its electrons' and holes', whose masses depend strongly on the functional and the U, and whose real carriers often hop as small polarons."}}, "run_times": {"this_property": ["r²SCAN+U single point with band energies, 4 runs (21 atoms, 160 k-points, spin-polarised): from 61 s (bands at 293 k-points) to 2.3 min (bands at 320 k-points) on 16 vCPUs (Intel Xeon), summing to 7.0 min.", "BoltzTraP2, band interpolation and Boltzmann transport (21 atoms, 7 bands, 375 irreducible k-points): 5 s on 4 vCPUs (Intel Xeon).", "Together these used 1.9 vCPU-hours."]}}